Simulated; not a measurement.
{"formula": "Cu4CdZnSn2S8", "space_group": "P-42m", "property": "point defect", "of": {"defect": "Al on Sn's site", "site": ["Sn", "1c", 0, 0, 0.5]}, "method": {"name": "DD-RSH-CAM supercell at one k-point, with the atoms held where r²SCAN left them after a search in PBEsol, and corrected for its size", "program": "VASP 6.6.1, with our DFT code for the band gap and the permittivities, and pydefect 0.10.1 for the correction", "known_error": "Four deep acceptors' levels were 0.4 to 1.2 eV deeper than measured."}, "notes": ["Those differ slightly, which adds to the error of any difference between the runs, and can by itself fail a check.", "Only the nearest neighbours are listed, so longer bonds may be left out.", "A shallow level's depth isn't the hybrid's own, since the model takes its mass and permittivity from the study in r²SCAN.", "The remaining notes are on the crystal's structure and ground state.", "r²SCAN puts Cu's and Ag's filled d levels too high, so such a compound's gap is typically 0.6 to 1.1 eV too narrow, and can close."], "caution": "Some of these results are doubtful; see the notes after them.", "values": {"host_band_gap_eV": 1.53, "stable_charges": [0, -1], "transition_levels": [{"charges": "0/-1", "above_valence_band_eV": 0.06, "below_conduction_band_eV": 1.47, "kind": "shallow acceptor"}]}, "structure": {"cell": {"a": 5.488, "c": 10.894}, "sites": [["Cu", "4m", 0, 0.5, 0.256], ["Cd", "1a", 0, 0, 0], ["Zn", "1b", 0.5, 0.5, 0.5], ["Sn", "1c", 0, 0, 0.5], ["Sn", "1d", 0.5, 0.5, 0], ["S", "4n", 0.2569, 0.2569, 0.142], ["S", "4n", 0.2558, 0.2558, 0.6303]], "relaxed_in": "r²SCAN", "starting_structure": "a calculated one from the Materials Project"}, "ground_state": {"method": "r²SCAN", "program": "our DFT code", "energy_above_hull_meV_per_atom": 10, "magnetic_order": "none"}, "notes_on_the_results": {"notes": ["Charges from +1 to −1 were calculated, in a supercell of 64 atoms whose images lie 11.0 Å apart. There, at one mean-value k-point, away from Γ, VASP relaxed nine defect structures with PBEsol, and then, with r²SCAN, the best at each charge that the defect held. A relaxation stops, often at its first step in the second functional, once it is predicted to gain under 4 meV more in the first or 8 meV in the second, and that gain is counted. One that runs out of steps may have up to 50 meV left. The size correction (after Kumagai and Oba) uses a static permittivity of 11.0 to 11.5 by axis, from our DFT code's perturbation theory with r²SCAN. That functional gives this crystal a direct gap of only 0.31 eV, so the permittivity is a rough one, from a coarse k-mesh that avoids the points of high symmetry. Of two sites it is on the one that is lowest at a charge of −1, by 0.01 eV in PBEsol. Its other charges were started only there, and on another site its levels may differ.", "VASP then ran DD-RSH-CAM on two of the defect's structures and on the perfect cell, with the atoms held. Those are the states that were stable in r²SCAN or might become so, and the hybrid hasn't tested any other charge. The valence-band top is the perfect cell's highest level, moved by r²SCAN's step from its k-point to the true top, and the gap of 1.5 eV is DD-RSH-CAM's by our DFT code. These values leave out spin–orbit coupling, which narrows the ground state's gap by 0.02 eV. DD-RSH-CAM's share of exact exchange falls from 100% at short range to 10% at long range, which is the inverse of the crystal's electronic permittivity, and is half way between at 0.4 Å. In our tests DD-RSH-CAM gives Cu₂O its measured gap, but makes those of CuCl, CuBr and CuI 0.5 to 0.8 eV too wide.", "As the Fermi level rises through the gap, the defect's charge goes from 0 to −1. (0/−1) is shallow: no deeper state of its hole was found, and a hydrogen-like model with a calculated band mass of 0.61 free-electron masses binds it by roughly 0.064 eV. No positive state was found to be stable in the gap.", "Counting from the valence-band top, the study from r²SCAN's energies, in HSE06's gap of 1.1 eV, has (0/−1) shallow, about 0.064 eV from the valence-band top by a hydrogen-like model.", "At a charge of −1, it has 4 S at 2.28 Å, where Sn had 4 S at 2.44 Å.", "In DD-RSH-CAM some of the charge is in a band at a charge of 0, so that state is left out.", "These further numbers aren't settled. A state at a charge of 0 isn't counted, since some of the charge is in a band. If it is counted, then by DD-RSH-CAM's own states, at 0 and −1, (0/−1) lies 0.29 eV above the valence-band top. The energy of so spread a hole depends on the cell. At its one k-point, the perfect crystal's highest filled level lies 0.11 eV below the valence-band top, and the hole gains up to 0.17 eV by exchange with itself."]}, "run_times": {"this_property": ["Our DFT code, r²SCAN DFPT permittivity and Born charges with their ground state (16 atoms, 128 k-points, further k-points of its own for the field's response): 90 s on 16 vCPUs (AMD EPYC).", "Our DFT code, RPA@r²SCAN dielectric matrix at one q-point with its ground state (16 atoms, 2 k-points, 1,369 empty bands, 150 eV screening cutoff): 45 s on 16 vCPUs (Intel Xeon).", "Our DFT code, DD-RSH-CAM single point (16 atoms, 75 k-points): 3.6 min on 16 vCPUs (Intel Xeon).", "Our DFT code, DD-RSH-CAM's screened stand-in single point with band energies (16 atoms, 75 k-points, bands at 4 k-points): 5.0 min on 16 vCPUs (Intel Xeon).", "Our DFT code, r²SCAN single point (16 atoms, 36 k-points): 11 s on 4 vCPUs (Intel Xeon).", "Our DFT code, HSE06 single point with band energies (16 atoms, 75 k-points, bands at 4 k-points): 4.2 min on 16 vCPUs (Intel Xeon).", "Our DFT code, r²SCAN single point with band energies (16 atoms, 64 k-points, bands at 4 k-points): 12 s on 4 vCPUs (Intel Xeon).", "Our DFT code, r²SCAN DFPT permittivity and Born charges with their ground state (16 atoms, 32 k-points): 3.0 min on 16 vCPUs (Intel Xeon).", "Our DFT code, r²SCAN DFPT Γ-point phonons with their ground state (16 atoms, 32 k-points): 17 min on 16 vCPUs (Intel Xeon).", "pydefect, finite-size charge corrections, 9 runs: 2 to 4 s each on 4 vCPUs (AMD EPYC), summing to 31 s.", "Its runs, timed or not, include those on the perfect crystal, and the semilocal search for the defect's structures."]}}